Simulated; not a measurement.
{"formula": "AlVO3", "space_group": "P-1", "property": "surface energy and band edges", "of": {"face": "(0 1 0)", "termination": "O, with Al at 0.38 Å beneath it as cut"}, "method": {"name": "r²SCAN+U (U = 1 eV on V) on a slab, with HSE06 for the band edges that are marked so", "program": "dft", "known_error": "Magnets with a gap are untested, and on ten faces of other crystals ionisation energies were on average 0.8 eV too low in r²SCAN and 0.4 eV off in HSE06, and up to 1.7 and 1.1 too low. No slab in those tests had a U."}, "notes": ["The slab was started in the crystal's magnetic order, and no other was tried at the face.", "The band edges are the crystal's own, and leave out the face's states in the gap.", "The moments are sizes, for each element's outermost atoms, however deep those lie. Each is within a sphere whose radius is about 0.4 of its atom's shortest bond, so a change in that bond at the face changes the value by that alone.", "The cut breaks 17.4 Al–O (1.85 to 1.98 Å) and 8.7 V–O (2.10 Å) bonds per nm², for the two new faces together.", "The slab is bare and stoichiometric. A learned potential (PET-OMat) chose its cut and starting positions, from which r²SCAN+U relaxed it, with its middle held. A reconstruction may have been missed.", "The remaining notes are on the crystal's structure and ground state.", "The crystal's structure is within 0.1 Å of space group R-3.", "In our tests on oxides, the gap in r²SCAN with a U missed measured ones by 0.5 eV on average, and was about as often too wide as too narrow.", "r²SCAN+U can choose the wrong magnetic order, or give one to a crystal that really has none.", "With a U, an order of the d orbitals can distort a crystal far more than it really does."], "caution": "Some of these results are doubtful; see the notes after them.", "values": {"surface_energy_J_per_m2": 1.93, "ionisation_energy_eV": 5.85, "electron_affinity_eV": 4.48, "ionisation_energy_hse06_eV": 6.77, "electron_affinity_hse06_eV": 3.88, "gap_at_face_eV": 1.19, "filled_surface_states_above_valence_top_eV": 0.19, "tensile_surface_stress_averaged_over_directions_N_per_m": -0.2, "outer_atoms_move_out_from_slab_middle_A": {"O": 0.16}, "moment_within_spheres_of_topmost_atoms_μB": {"V": 1.36}, "their_moment_within_spheres_in_the_crystal_μB": {"V": 1.49}}, "structure": {"cell": {"a": 4.886, "b": 4.891, "c": 5.285, "alpha": 90.08, "beta": 116.94, "gamma": 119.83}, "sites": [["Al", "2i", 0.1996, 0.3505, 0.05], ["V", "2i", 0.2041, 0.8486, 0.5552], ["O", "2i", 0.0057, 0.0579, 0.2398], ["O", "2i", 0.2865, 0.7311, 0.236], ["O", "2i", 0.3254, 0.5558, 0.7629]], "relaxed_in": "r²SCAN+U (U = 1 eV on V)", "starting_structure": "a calculated one from the Materials Project", "slab": {"atoms": 100, "thickness_A": 20.3, "surface_cell": {"a": 5.33, "b": 8.67, "gamma": 85.0}}}, "ground_state": {"method": "r²SCAN+U", "program": "dft", "energy_above_hull_meV_per_atom": 24, "magnetic_order": "antiferromagnetic", "kind_of_order_is_decided_in_this_method": false}, "notes_on_the_results": {"notes": ["In HSE06 the crystal and the slab may have their open shells in different states, so its band edges are less sure.", "In the slab's middle, the orbitals that have a U started from the crystal's own filling. Near its faces they went on from a thinner slab's, which had started from that too. The free atoms were slightly shaken. Some or all of the outer V ions ended in another filling than the crystal's. The outer ions' other fillings weren't searched, and one may lie lower.", "The remaining notes are on the crystal's structure and ground state.", "The crystal's relaxation began in space group R-3 with 10 atoms in the primitive cell, and didn't keep that symmetry.", "Learned potentials relaxed some other structures of this formula and put them higher, and DFT didn't calculate them, so one may still be lower.", "The magnetic order is undecided, since the states that were compared may fill their orbitals differently."]}, "run_times": {"this_property": ["The learned potential PET-OMat, first guess at the structure, which DFT may not use (20 atoms): 15 s on 4 vCPUs (AMD EPYC).", "The learned potential PET-OMat, screening and relaxations of candidate slabs, 5 runs: from 49 s (at most 96 atoms, 1 face) to 5.1 min (at most 200 atoms, 6 faces) on 16 vCPUs (Intel Xeon), summing to 11 min.", "r²SCAN+U relaxation in a fixed cell, 9 runs (spin-polarised): from 24 s (20 atoms, 72 k-points, 5 steps) to 4.9 min (100 atoms, 8 k-points, cell with vacuum, 7 steps) on 16 vCPUs (AMD EPYC), summing to 23 min.", "r²SCAN+U single point, 12 runs (spin-polarised): from 9 s (20 atoms, 72 k-points) to 2.7 min (100 atoms, 15 k-points, cell with vacuum) on 16 vCPUs (AMD EPYC), summing to 11 min.", "r²SCAN+U single point with band energies, 4 runs (spin-polarised): from 9 s (20 atoms, 48 k-points, bands at 1 k-point) to 5.2 min (100 atoms, 15 k-points, bands at 29 k-points, cell with vacuum) on 16 vCPUs (AMD EPYC), summing to 13 min.", "HSE06 single point with band energies (20 atoms, 48 k-points, bands at 4 k-points, spin-polarised): 56 s on 16 vCPUs (AMD EPYC).", "HSE06 single point, 3 runs (60 atoms, spin-polarised, cell with vacuum): from 56 min (4 k-points) to 74 min (6 k-points) on 16 vCPUs (AMD EPYC), summing to 3.2 h.", "HSE06 single point, with its SCF unconverged (60 atoms, 6 k-points, spin-polarised, cell with vacuum): 5.6 min on 16 vCPUs (AMD EPYC).", "Together these used 68 vCPU-hours.", "These runs were for 3 cuts of its faces together."]}}